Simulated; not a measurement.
{"material": "amorphous SiO₂/largely crystalline HfO₂ with an oxide layer of 75% B and 25% Ti", "family": "dipole layers between amorphous silica and largely crystalline hafnia", "design": {"dopant": "B", "codopant": "Ti", "share": 25}, "added_cations_1e14_per_cm2": {"B": 5.44, "Ti": 1.81}, "method": "Learned potentials made this structure. NEP89 quenched the two films, and PET-MAD relaxed them, and then, with every mass set to 25 u, melted the middle of the stack at 5000 K, held it at 3200 K for 4.5 ps, cooled it to 1400 K in 9 ps and then to 100 K, and relaxed it. r²SCAN at 500 eV (PAW, Γ point, dipole correction) then relaxed it for up to 12 steps, towards 0.12 eV/Å. Atoms tagged 0 stayed where the potentials put them, and those tagged 2 moved as one body. The undoped stacks' and crystalline oxides' values were calculated beforehand in the DFT code, with the same PAW files. A threshold shift is the vacuum step of a blank, which is the same stack with a layer of HfO₂, less this stack's.", "check_against_measurements": "This method missed its check: for six elements, differences between mean shifts were 0.32 V off, where 0.25 was allowed and predicting no change gives 0.44. That supports a large change's direction, and not its size. The other quantities are unchecked. No measured shift was compared for B. Measured with Ti alone, in other stacks: about +0.25 V for 1 nm of its oxide (Maeng et al., Applied Physics Letters 96, 082905, 2010).", "limits": "There is no silicon channel, gate metal or fixed charge, and the layer was put at the interface by hand. The potentials have no explicit long-range electrostatics. PET-MAD's energies favour large dipoles more than r²SCAN's do, so it probably exaggerates differences between layers. The slab's free faces can set its gap. The melt's height is fixed by an assumed volume for each oxide, which the added thickness mostly repeats.", "note": "This is one small glass. Its step scatters from glass to glass by 0.6 to 1.2 V, depending on the layer, so only the mean of many is a prediction. A state's shares are as the DFT code divides it among the atoms, and another division would give other shares.", "zero_of_the_shifts": "The blank only adds HfO₂ to HfO₂, which should shift nothing, yet its vacuum step lies 0.26 ± 0.05 V from that of the stack with no layer, for an unknown cause. So the zero of these shifts is unsure by about that much, and those from the blank were mostly more negative than the measured ones. This layer's mean shift is negative from the blank and positive from the stack with no layer, so the calculation doesn't show which way it moves a threshold.", "threshold_shift_of_all_cells_V": {"mean": -0.088, "standard_error": 0.072, "cells": 128, "mean_from_the_stack_with_no_layer": 0.177}, "r2SCAN": {"vacuum_step_hafnia_less_silica_eV": -1.172, "slab_gap_eV": 4.081, "highest_filled_state_shares": {"O": 0.94, "Si": 0.01, "Hf": 0.03, "B": 0.01, "Ti": 0.02}, "lowest_empty_state_shares": {"O": 0.2, "Si": 0.0, "Hf": 0.05, "B": 0.02, "Ti": 0.73}, "threshold_shift_V": 0.256, "largest_force_left_eV_per_angstrom": 0.09, "dopants": {"B": {"effective_coordination_number": 2.99, "oxygen_bond_angstrom": 1.372, "share_of_its_oxygens_on_Si": 0.33, "share_of_its_oxygens_on_Hf": 0.44}, "Ti": {"effective_coordination_number": 3.86, "oxygen_bond_angstrom": 1.818, "share_of_its_oxygens_on_Si": 0.12, "share_of_its_oxygens_on_Hf": 0.38}}, "Si_O_Si_bridges": 42, "oxygens_on_one_Si": 12, "O_O_bonds": 0}, "structure_from_the_learned_potentials": {"cell_angstrom": [10.5, 10.5, 29.0], "elements": "O O O O O O O O O O Si O O Si O Si O Si Si Si O O Si O Si Si O O O O O O O O O Si Si Si Si O O O O Si Si Si Si O O O O O O Si O Si Si Si O Si Si O O O Si O O O O O O O O O Hf O O Hf O O O O Hf Hf O Hf Hf O O O O O O O Hf Hf Hf O O O Hf O O O O Hf O O O O O Hf Hf O O O O Hf O O O Hf Hf O O Hf Hf O O O Hf O Hf O O Hf Hf O Hf O Hf O O O B O O Ti B B B O O O Ti O B O O O O B O O O", "tags": "111111010110011001101100110001111110100000001100101011010100010101000000212212122222111121121111122112211112221212222211212122112222211111212211111111111111111111111", "positions_angstrom": [[2.315, 4.369, 10.926], [5.649, 6.632, 13.096], [9.79, 10.313, 11.041], [1.459, 0.366, 9.727], [10.156, 4.651, 10.954], [1.121, 4.409, 13.229], [4.453, 9.65, 6.866], [1.108, 0.088, 13.16], [8.537, 1.467, 6.417], [8.842, 6.767, 11.109], [3.793, 4.662, 11.527], [7.376, 3.233, 5.104], [0.946, 4.693, 7.106], [4.562, 1.785, 11.575], [5.598, 0.704, 10.876], [6.876, 3.673, 9.027], [5.668, 2.308, 6.629], [5.235, 10.484, 13.795], [1.715, 1.872, 10.232], [7.638, 4.477, 6.145], [7.609, 4.645, 10.096], [7.026, 2.097, 9.39], [7.037, 1.801, 5.889], [3.736, 7.984, 8.924], [0.968, 2.761, 16.725], [10.458, 10.298, 9.586], [4.227, 7.091, 6.518], [0.634, 2.072, 6.697], [2.06, 8.692, 6.999], [10.182, 8.452, 12.733], [4.858, 3.394, 11.519], [4.314, 5.869, 10.613], [8.106, 4.978, 15.349], [0.732, 2.393, 11.428], [5.053, 5.615, 15.227], [10.15, 5.696, 7.129], [8.914, 7.461, 12.59], [1.544, 3.213, 7.435], [5.978, 0.838, 9.276], [6.539, 0.26, 5.512], [0.088, 8.867, 8.831], [5.784, 6.479, 8.494], [7.687, 3.846, 7.643], [4.573, 2.698, 7.755], [6.026, 8.021, 12.306], [4.867, 7.063, 9.694], [0.469, 8.68, 7.249], [9.09, 5.178, 6.004], [5.77, 7.936, 10.706], [5.279, 3.87, 8.669], [6.731, 0.335, 14.205], [10.352, 9.984, 6.474], [3.125, 1.673, 10.938], [10.168, 10.067, 12.613], [9.738, 0.863, 8.604], [0.913, 3.992, 11.671], [5.798, 6.813, 6.887], [9.029, 5.472, 10.158], [4.536, 1.378, 8.711], [9.944, 0.983, 7.003], [3.575, 8.362, 7.336], [9.003, 6.488, 13.857], [6.461, 5.6, 6.058], [2.396, 4.936, 15.165], [6.073, 9.755, 6.728], [5.74, 7.884, 15.077], [9.519, 5.755, 8.623], [6.605, 8.215, 6.576], [3.15, 3.108, 7.094], [6.627, 10.364, 8.144], [1.504, 2.949, 9.023], [10.481, 7.232, 6.732], [4.618, 1.358, 22.079], [4.299, 4.702, 18.176], [1.116, 8.079, 23.468], [1.114, 9.333, 21.885], [8.075, 2.286, 14.143], [6.365, 5.494, 22.368], [5.713, 9.847, 17.789], [1.118, 6.607, 22.081], [6.364, 4.119, 23.838], [8.112, 9.335, 21.886], [9.866, 5.496, 22.368], [4.618, 2.827, 23.47], [6.046, 5.297, 20.267], [1.086, 1.256, 19.614], [2.248, 0.516, 14.686], [9.857, 5.313, 20.275], [8.116, 6.61, 22.078], [9.74, 8.036, 19.834], [2.689, 0.094, 20.298], [1.119, 4.081, 21.888], [6.428, 0.064, 20.244], [6.914, 2.48, 16.699], [1.219, 4.499, 19.571], [1.262, 8.254, 19.905], [4.657, 8.669, 16.536], [2.868, 1.68, 23.896], [2.866, 4.12, 23.847], [3.342, 8.055, 19.77], [8.444, 3.79, 19.795], [9.861, 1.681, 23.896], [2.868, 6.931, 23.896], [8.414, 4.934, 18.223], [4.6, 1.483, 18.974], [4.614, 6.435, 19.51], [3.33, 7.131, 16.681], [6.365, 9.371, 23.844], [8.116, 1.362, 22.07], [4.616, 6.609, 22.077], [5.624, 7.152, 17.763], [9.864, 0.245, 22.369], [4.518, 3.354, 19.749], [6.365, 6.928, 23.895], [9.866, 6.93, 23.894], [4.622, 9.334, 21.883], [4.613, 4.082, 21.887], [2.866, 0.245, 22.368], [3.263, 9.768, 17.682], [9.98, 0.152, 20.328], [1.115, 1.357, 22.085], [4.503, 9.876, 19.601], [4.618, 8.079, 23.468], [8.3, 0.414, 18.353], [2.866, 9.372, 23.837], [8.116, 2.829, 23.464], [6.555, 1.268, 18.208], [6.66, 2.834, 19.558], [8.116, 4.087, 21.882], [6.37, 1.678, 23.893], [8.115, 8.079, 23.469], [9.864, 4.122, 23.84], [6.368, 0.242, 22.368], [10.245, 2.866, 19.671], [1.416, 4.079, 17.582], [9.469, 6.597, 18.25], [8.312, 9.546, 19.743], [7.852, 8.004, 18.271], [1.116, 2.83, 23.472], [2.993, 5.364, 20.292], [2.867, 5.492, 22.373], [9.861, 9.372, 23.841], [1.012, 6.535, 18.801], [1.167, 1.485, 17.711], [1.929, 9.738, 17.367], [8.996, 0.218, 13.501], [2.489, 2.838, 19.892], [3.678, 5.424, 16.394], [7.945, 0.961, 13.929], [5.503, 6.68, 14.472], [8.904, 6.089, 15.178], [1.854, 2.262, 15.421], [7.566, 8.367, 12.609], [3.459, 4.996, 13.076], [8.231, 3.231, 15.715], [1.034, 9.5, 18.386], [6.548, 7.784, 18.56], [6.043, 8.079, 19.813], [4.202, 10.219, 15.053], [9.914, 2.894, 16.294], [9.508, 6.687, 16.246], [2.321, 4.782, 13.827], [1.567, 9.832, 16.047], [4.422, 1.267, 13.133], [5.088, 9.246, 12.791]]}, "structure_after_r2SCAN": {"cell_angstrom": [10.5, 10.5, 29.0], "elements": "O O O O O O O O O O Si O O Si O Si O Si Si Si O O Si O Si Si O O O O O O O O O Si Si Si Si O O O O Si Si Si Si O O O O O O Si O Si Si Si O Si Si O O O Si O O O O O O O O O Hf O O Hf O O O O Hf Hf O Hf Hf O O O O O O O Hf Hf Hf O O O Hf O O O O Hf O O O O O Hf Hf O O O O Hf O O O Hf Hf O O Hf Hf O O O Hf O Hf O O Hf Hf O Hf O Hf O O O B O O Ti B B B O O O Ti O B O O O O B O O O", "tags": "111111010110011001101100110001111110100000001100101011010100010101000000212212122222111121121111122112211112221212222211212122112222211111212211111111111111111111111", "positions_angstrom": [[2.283, 4.356, 10.921], [5.626, 6.587, 13.042], [9.765, 10.302, 11.023], [1.456, 0.356, 9.722], [10.123, 4.618, 10.928], [1.065, 4.385, 13.21], [4.453, 9.65, 6.866], [1.093, 0.077, 13.101], [8.537, 1.467, 6.417], [8.849, 6.778, 11.074], [3.753, 4.67, 11.525], [7.376, 3.233, 5.104], [0.946, 4.693, 7.106], [4.545, 1.791, 11.567], [5.598, 0.719, 10.878], [6.876, 3.673, 9.027], [5.668, 2.308, 6.629], [5.199, 10.444, 13.751], [1.706, 1.862, 10.222], [7.638, 4.477, 6.145], [7.592, 4.656, 10.089], [7.025, 2.097, 9.384], [7.037, 1.801, 5.889], [3.736, 7.984, 8.924], [0.876, 2.73, 16.63], [10.454, 10.293, 9.582], [4.227, 7.091, 6.518], [0.634, 2.072, 6.697], [2.06, 8.692, 6.999], [10.16, 8.442, 12.72], [4.823, 3.404, 11.536], [4.264, 5.865, 10.589], [8.014, 4.959, 15.268], [0.715, 2.37, 11.414], [5.016, 5.562, 15.164], [10.15, 5.696, 7.129], [8.901, 7.444, 12.564], [1.544, 3.213, 7.435], [5.978, 0.838, 9.276], [6.539, 0.26, 5.512], [0.088, 8.867, 8.831], [5.784, 6.479, 8.494], [7.687, 3.846, 7.643], [4.573, 2.698, 7.755], [6.011, 7.99, 12.284], [4.854, 7.052, 9.687], [0.469, 8.68, 7.249], [9.09, 5.178, 6.004], [5.778, 7.91, 10.684], [5.279, 3.87, 8.669], [6.698, 0.282, 14.145], [10.352, 9.984, 6.474], [3.117, 1.673, 10.922], [10.144, 10.052, 12.591], [9.738, 0.863, 8.604], [0.876, 3.972, 11.653], [5.798, 6.813, 6.887], [9.015, 5.471, 10.147], [4.536, 1.378, 8.711], [9.944, 0.983, 7.003], [3.575, 8.362, 7.336], [8.996, 6.432, 13.793], [6.461, 5.6, 6.058], [2.318, 4.921, 15.144], [6.073, 9.755, 6.728], [5.675, 7.844, 15.013], [9.519, 5.755, 8.623], [6.605, 8.215, 6.576], [3.15, 3.108, 7.094], [6.627, 10.364, 8.144], [1.504, 2.949, 9.023], [10.481, 7.232, 6.732], [4.512, 1.33, 21.986], [4.205, 4.677, 18.092], [1.01, 8.051, 23.376], [1.007, 9.305, 21.793], [7.983, 2.267, 14.038], [6.259, 5.467, 22.276], [5.64, 9.803, 17.707], [1.012, 6.58, 21.988], [6.258, 4.092, 23.746], [8.006, 9.307, 21.793], [9.759, 5.468, 22.276], [4.512, 2.8, 23.378], [5.944, 5.267, 20.179], [0.973, 1.238, 19.519], [2.244, 0.523, 14.604], [9.743, 5.3, 20.178], [8.009, 6.582, 21.986], [9.654, 8.027, 19.755], [2.576, 0.062, 20.204], [1.013, 4.054, 21.796], [6.32, 0.057, 20.155], [6.841, 2.438, 16.602], [1.118, 4.478, 19.482], [1.169, 8.249, 19.816], [4.577, 8.627, 16.465], [2.761, 1.652, 23.804], [2.759, 4.093, 23.754], [3.25, 8.032, 19.672], [8.34, 3.77, 19.698], [9.755, 1.653, 23.803], [2.762, 6.903, 23.804], [8.319, 4.913, 18.133], [4.494, 1.462, 18.867], [4.514, 6.412, 19.433], [3.242, 7.1, 16.604], [6.259, 9.343, 23.751], [8.01, 1.335, 21.977], [4.51, 6.582, 21.984], [5.535, 7.113, 17.687], [9.757, 0.217, 22.277], [4.415, 3.323, 19.661], [6.258, 6.901, 23.803], [9.76, 6.903, 23.802], [4.516, 9.306, 21.791], [4.507, 4.055, 21.795], [2.759, 0.217, 22.276], [3.184, 9.74, 17.599], [9.879, 0.121, 20.239], [1.009, 1.33, 21.993], [4.396, 9.86, 19.517], [4.511, 8.051, 23.376], [8.205, 0.391, 18.28], [2.76, 9.344, 23.745], [8.01, 2.801, 23.372], [6.462, 1.235, 18.119], [6.563, 2.812, 19.455], [8.01, 4.059, 21.79], [6.264, 1.65, 23.8], [8.009, 8.052, 23.377], [9.758, 4.095, 23.747], [6.262, 0.215, 22.275], [10.139, 2.847, 19.585], [1.273, 4.043, 17.514], [9.382, 6.567, 18.181], [8.205, 9.509, 19.656], [7.765, 7.963, 18.184], [1.01, 2.803, 23.38], [2.906, 5.329, 20.2], [2.76, 5.465, 22.28], [9.755, 9.344, 23.748], [0.926, 6.514, 18.738], [1.049, 1.454, 17.615], [1.855, 9.722, 17.269], [8.969, 0.201, 13.469], [2.384, 2.812, 19.79], [3.634, 5.406, 16.325], [7.898, 0.932, 13.859], [5.458, 6.634, 14.419], [8.853, 6.042, 15.114], [1.825, 2.252, 15.357], [7.545, 8.337, 12.603], [3.391, 5.024, 13.063], [8.14, 3.204, 15.609], [0.947, 9.472, 18.272], [6.459, 7.753, 18.475], [5.964, 8.058, 19.73], [4.171, 10.179, 15.007], [9.834, 2.856, 16.156], [9.454, 6.635, 16.182], [2.255, 4.779, 13.805], [1.52, 9.844, 15.938], [4.378, 1.236, 13.114], [5.051, 9.214, 12.738]]}, "run_times": ["melt and quench of 2 cells with the learned potential PET-MAD, 64 runs (165 atoms): 2,406 to 5,073 s each on 4 vCPUs (AMD EPYC, Intel Xeon).", "r²SCAN relaxation, 128 runs (165 atoms): 118 to 1,093 s each on 16 vCPUs (AMD EPYC, Intel Xeon).", "HSE06 single point, 4 runs (165 atoms): 463 to 652 s each on 16 vCPUs (AMD EPYC, Intel Xeon)."]}